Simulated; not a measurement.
{"formula": "SnGeS3", "space_group": "P2_1/c", "property": "point defect", "of": {"defect": "Sn on Ge's site"}, "method": {"name": "DD-RSH-CAM supercell at one k-point, with the atoms held where r²SCAN+rVV10 left them after a search in PBEsol, and corrected for its size", "program": "VASP 6.6.1, with our DFT code for the band gap and the permittivities, and pydefect 0.10.1 for the correction"}, "notes": ["Charges from +2 to −2 were calculated, in a supercell of 60 atoms whose images lie 10.1 Å apart. There, at one mean-value k-point, away from Γ, VASP relaxed 19 defect structures with PBEsol, and then, with r²SCAN+rVV10, the best at each charge that the defect held. A relaxation stops, often at its first step in the second functional, once it is predicted to gain under 4 meV more in the first or 8 meV in the second, and that gain is counted. One that runs out of steps may have up to 50 meV left. The size correction (after Kumagai and Oba) uses a static permittivity of 9 to 57 by axis.", "VASP then ran DD-RSH-CAM on four of the defect's structures and on the perfect cell, with the atoms held. Those are the states that were stable in r²SCAN or might become so, and the hybrid hasn't tested any other charge. The valence-band top is the perfect cell's highest level, moved by r²SCAN's step from its k-point to the true top, and the gap of 2.5 eV is DD-RSH-CAM's by our DFT code. These values leave out spin–orbit coupling, which hardly changes the ground state's gap. DD-RSH-CAM's share of exact exchange falls from 100% at short range to 14% at long range, which is the inverse of the crystal's electronic permittivity, and is half way between at 0.4 Å.", "An electron that might trap itself beside it wasn't sought.", "The remaining notes are on the crystal's structure and ground state.", "The gap in r²SCAN+rVV10 is typically 20 to 30% too narrow, by our tests."], "caution": "Some of these results are doubtful; see the notes after them.", "structure": {"cell": {"a": 7.312, "b": 10.14, "c": 6.849, "beta": 105.2}, "sites": [["Sn", "4e", 0.1234, 0.0802, 0.2743], ["Ge", "4e", 0.3177, 0.7093, 0.4966], ["S", "4e", 0.0529, 0.6769, 0.9196], ["S", "4e", 0.2225, 0.5054, 0.415], ["S", "4e", 0.4907, 0.2159, 0.6873]], "relaxed_in": "r²SCAN+rVV10", "starting_structure": "a measured one from the Crystallography Open Database"}, "values": {"stable_charges": null, "transition_levels": null}, "ground_state": {"method": "r²SCAN+rVV10", "program": "our DFT code", "energy_above_hull_meV_per_atom": 0, "magnetic_order": "none"}, "notes_on_the_results": {"notes": ["Its levels in DD-RSH-CAM aren't settled, since at a charge of +1 a carrier has a wide orbital, which in so small a cell gains up to 0.2 eV too much by exchange with itself.", "Counting from the valence-band top, the study from r²SCAN+rVV10's energies, in HSE06's gap of 2.2 eV, has (+1/0) at 0.03 eV; (0/−2) at 1.52 eV. That puts (+1/0) 2.13 eV and (0/−2) 0.65 eV below HSE06's conduction-band bottom. That study's energy at a charge of +1 isn't plain r²SCAN's, whose self-interaction tends to spread a carrier. The trapped hole's energy is taken from its orbital, as calculated in the same structure without that carrier. Not all of that study's levels are settled.", "These further numbers aren't settled. By DD-RSH-CAM's own states, at +1, 0, −1 and −2, (+1/0) lies 0.10 eV above the valence-band top, and (0/−2) lies 0.66 eV below the conduction-band bottom. The energy of so spread a hole depends on the cell. At its one k-point, the perfect crystal's highest filled level lies 0.27 eV below the valence-band top, and the hole gains up to 0.22 eV by exchange with itself.", "The remaining notes are on the crystal's structure and ground state.", "Learned potentials relaxed some other structures of this formula and put them higher, and DFT didn't calculate them, so one may still be lower."], "on_the_method": {"known_error": "This sort of defect wasn't checked systematically, but donors' levels deeper than 0.1 eV were 0.4 eV from measured ones on average, and anion vacancies' 0.2 eV."}}, "run_times": {"this_property": ["Our DFT code, r²SCAN DFPT permittivity and Born charges with their ground state (20 atoms, 32 k-points, further k-points of its own for the field's response): 51 s on 16 vCPUs (AMD EPYC).", "Our DFT code, RPA@r²SCAN dielectric matrix at one q-point with its ground state (20 atoms, 2 k-points, 2,044 empty bands, 150 eV screening cutoff): 61 s on 16 vCPUs (AMD EPYC).", "Our DFT code, DD-RSH-CAM single point (20 atoms, 24 k-points): 50 s on 32 vCPUs (AMD EPYC).", "Our DFT code, DD-RSH-CAM's screened stand-in single point with band energies (20 atoms, 24 k-points, bands at 2 k-points): 2.9 min on 32 vCPUs (AMD EPYC).", "Our DFT code, r²SCAN single point (20 atoms, 20 k-points): 8 s on 4 vCPUs (AMD EPYC).", "Our DFT code, r²SCAN single point (20 atoms, 90 k-points): 15 s on 16 vCPUs (AMD EPYC).", "Our DFT code, r²SCAN single point with band energies, 2 runs (20 atoms, 20 k-points): 9 s (bands at 30 k-points) and 16 s (bands at 78 k-points) on 16 vCPUs (AMD EPYC).", "Our DFT code, r²SCAN single point with band energies (20 atoms, 20 k-points, bands at 10 k-points): 10 s on 4 vCPUs (AMD EPYC).", "Our DFT code, HSE06 single point with band energies (20 atoms, 24 k-points, bands at 2 k-points): 2.1 min on 32 vCPUs (AMD EPYC).", "Our DFT code, r²SCAN single point with band energies (20 atoms, 40 k-points, bands at 4 k-points): 20 s on 4 vCPUs (AMD EPYC).", "Our DFT code, r²SCAN DFPT Γ-point phonons, permittivity and Born charges with their ground state (20 atoms, 32 k-points, further k-points of its own for the field's response): 88 s on 16 vCPUs (AMD EPYC).", "Our DFT code, r²SCAN DFPT Γ-point phonons with their ground state (20 atoms, 120 k-points): 2.5 min on 16 vCPUs (AMD EPYC).", "pydefect, finite-size charge corrections, 24 runs: 2 to 12 s each on 4 vCPUs (AMD EPYC), summing to 1.7 min.", "Its runs, timed or not, include those on the perfect crystal, and the semilocal search for the defect's structures."]}}